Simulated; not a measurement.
{"formula": "Re4Si7", "space_group": "Cm", "property": "relaxed structure and ground state", "method": {"name": "r²SCAN+D3", "program": "dft", "in_general": "The crystal is relaxed with density functional theory in a plane-wave PAW code, using r²SCAN+D3, with spin. That is r²SCAN, a meta-GGA functional, with the D3(BJ) correction for dispersion forces. DFT starts from a learned potential's guess (PET-MAD or PET-OMat) where that lies near the starting structure, and from the starting structure too where the guess goes far. A few collinear magnetic orders are tried wherever a moment survives, and the relaxation keeps the starting symmetry unless such an order lowers it. All this is at 0 K, for perfectly ordered crystals, without zero-point energy, spin–orbit coupling or a Hubbard U. D3 adds an attraction between pairs of atoms, whose strength goes by their elements and their numbers of neighbours. It is used with Becke–Johnson damping and without its three-body term. D4 has one, but its pair terms differ too, since they depend on charges and have other fitted numbers. In the binding between layers, chains or molecules, that difference outweighed the triples in about half of 38 crystals that we compared. For some elements the pairs' strength can change abruptly with the number of neighbours, which put steps of up to 75 meV per atom in the energies of their measured crystals as we scaled the cells. Such steps turned up with Cr, Mn, Fe, Co, Ni, Ge, Mo, Tc, Ru, Pd, In, Sn, W, Re, Tl and Pb, though seldom with some of them.", "caveats": ["The semiconductor called ReSi₂ lacks an eighth of that Si. This is Re₄Si₇, with those vacancies ordered."]}, "notes": ["The dispersion term of r²SCAN+D3 can change abruptly with an atom's number of neighbours. As we scaled measured crystals' cells, this put steps of up to 8 meV per atom in the energies of some with Re. We didn't check this crystal or its elements' references for such a step. One could make its cell and energy wrong."], "values": {"volume_Å3_per_atom": 13.5, "density_g_per_cm3": 10.52, "formation_energy_eV_per_atom": -0.471, "band_gap_eV": 0.0, "magnetic_order": "none"}, "structure": {"cell": {"a": 23.038, "b": 3.127, "c": 8.258, "beta": 92.73}, "sites": [["Re", "2a", 0, 0, 0], ["Re", "2a", 0.1163, 0, 0.8584], ["Re", "2a", 0.2455, 0, 0.7394], ["Re", "2a", 0.3712, 0, 0.6076], ["Re", "2a", 0.4971, 0, 0.4779], ["Re", "2a", 0.6223, 0, 0.3672], ["Re", "2a", 0.7463, 0, 0.2563], ["Re", "2a", 0.8706, 0, 0.1132], ["Si", "2a", 0.0382, 0, 0.2837], ["Si", "2a", 0.0774, 0, 0.5743], ["Si", "2a", 0.1728, 0, 0.1291], ["Si", "2a", 0.2035, 0, 0.4496], ["Si", "2a", 0.3288, 0, 0.3126], ["Si", "2a", 0.3415, 0, 0.8921], ["Si", "2a", 0.4528, 0, 0.1855], ["Si", "2a", 0.5299, 0, 0.7791], ["Si", "2a", 0.5824, 0, 0.0718], ["Si", "2a", 0.6634, 0, 0.6753], ["Si", "2a", 0.7596, 0, 0.97], ["Si", "2a", 0.7896, 0, 0.5449], ["Si", "2a", 0.9156, 0, 0.4154], ["Si", "2a", 0.923, 0, 0.7963]], "relaxed_in": "r²SCAN+D3", "starting_structure": "a calculated one from the Materials Project", "before_relaxation": {"space_group": "Cm", "cell": {"a": 23.299, "b": 3.159, "c": 8.344, "beta": 92.85}, "sites": [["Re", "2a", 0, 0, 0], ["Re", "2a", 0.1162, 0, 0.8603], ["Re", "2a", 0.2461, 0, 0.7404], ["Re", "2a", 0.3714, 0, 0.6063], ["Re", "2a", 0.4967, 0, 0.479], ["Re", "2a", 0.6219, 0, 0.3702], ["Re", "2a", 0.746, 0, 0.2569], ["Re", "2a", 0.8705, 0, 0.114], ["Si", "2a", 0.0378, 0, 0.2848], ["Si", "2a", 0.0777, 0, 0.5751], ["Si", "2a", 0.1742, 0, 0.1253], ["Si", "2a", 0.2032, 0, 0.4507], ["Si", "2a", 0.3285, 0, 0.3119], ["Si", "2a", 0.3433, 0, 0.8905], ["Si", "2a", 0.4525, 0, 0.1844], ["Si", "2a", 0.5306, 0, 0.7798], ["Si", "2a", 0.5824, 0, 0.0745], ["Si", "2a", 0.6639, 0, 0.6784], ["Si", "2a", 0.7619, 0, 0.9712], ["Si", "2a", 0.7896, 0, 0.5455], ["Si", "2a", 0.9153, 0, 0.4139], ["Si", "2a", 0.9261, 0, 0.7871]]}}, "notes_on_the_results": {"notes": ["Relaxed Re₄Si₇: space group Cm, 22 atoms in the primitive cell, 13.50 Å³ per atom, 10.52 g/cm³", "Neighbours: Re1, Re3, Re4 and Re5 have 8 Si at 2.39 to 2.58 Å and 4 Re at 2.97 to 3.18 Å. Re2 has 8 Si at 2.46 to 2.59 Å and 4 Re (1 at 2.97, 2 at 3.13 and 1 at 3.18 Å). Re6 has 10 Si at 2.51 to 2.81 Å and 4 Re (1 at 3.04, 1 at 3.07 and 2 at 3.13 Å). Re7 has 8 Si at 2.40 to 2.54 Å and 4 Re (1 at 3.04, 2 at 3.13 and 1 at 3.15 Å). Re8 has 9 Si at 2.47 to 2.93 Å and 4 Re (2 at 3.13, 1 at 3.15 and 1 at 3.17 Å). Si1, Si4 and Si9 have 5 Re at 2.46 to 2.57 Å and 5 Si at 2.52 to 2.71 Å. Si2 has 5 Re (1 at 2.47, 2 at 2.52 and 2 at 2.57 Å) and 5 Si (1 at 2.52, 2 at 2.58 and 2 at 2.63 Å). Si3 has 5 Re (2 at 2.50, 1 at 2.53 and 2 at 2.81 Å) and 5 Si (2 at 2.63, 1 at 2.71 and 2 at 2.90 Å). Si5, Si7, Si10, Si12 and Si13 have 5 Re at 2.46 to 2.67 Å and 4 Si at 2.61 to 2.67 Å. Si6 has 4 Re (2 at 2.47, 1 at 2.48 and 1 at 2.49 Å) and 4 Si (2 at 2.56 and 2 at 2.59 Å). Si8 has 5 Re (2 at 2.52, 1 at 2.57 and 2 at 2.59 Å) and 5 Si (2 at 2.58, 1 at 2.65 and 2 at 2.93 Å). Si11 has 4 Re (1 at 2.40, 2 at 2.47 and 1 at 2.77 Å) and 4 Si (2 at 2.56 and 2 at 2.90 Å). Si14 has 4 Re (1 at 2.39, 2 at 2.47 and 1 at 2.93 Å) and 4 Si (2 at 2.59 and 2 at 2.93 Å).", "Formation energy: −0.471 eV per atom, from hcp Re (space group P6_3/mmc) and Si (space group Fd-3m).", "Magnetism: no moments. No lower state came from starting with parallel spins.", "Band gap (r²SCAN+D3): none, as the valence and conduction bands overlap, by at least 0.05 eV. The density of states at the Fermi level, averaged over about 0.1 eV, is under 0.02 per eV per atom."]}, "run_times": {"this_calculation": ["The learned potential PET-MAD, first guess at the structure, which DFT may not use (22 atoms): 14 s on 4 vCPUs (AMD EPYC).", "r²SCAN+D3 single point, 5 runs (22 atoms): from 14 s (40 k-points, spin-polarised) to 2.1 min (400 k-points) on 16 vCPUs, summing to 3.4 min.", "r²SCAN+D3 relaxation (22 atoms, 144 k-points, 6 steps): 31 s on 16 vCPUs (Intel Xeon).", "r²SCAN+D3 single point with band energies, 3 runs (22 atoms, 225 k-points): from 15 s (bands at 15 k-points) to 1.7 min (bands at 301 k-points) on 16 vCPUs (AMD EPYC), summing to 2.6 min.", "s-dftd3, D3 dispersion energies at several volumes (22 atoms): 1 s on 4 vCPUs (AMD EPYC).", "Together these used 1.8 vCPU-hours."]}}